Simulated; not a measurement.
{"formula": "GdTi0.625Sc0.375O3", "space_group": "Pnma", "property": "random alloy", "of": {"alloy": "GdTi1-xScxO3", "x": 0.375}, "method": {"name": "r²SCAN+U (U = 1.4 eV on Ti) on a special quasirandom cell of 80 atoms, at 0 K and without the entropy of mixing; the gap is HSE06's without spin–orbit coupling, from that cell's highest filled level to its lowest empty one", "program": "The DFT code, and icet 4.0 for the arrangement", "known_error": "In our tests on seven magnetic oxides of Ti or V, HSE06's gap was 0.9 to 2.2 eV wider than the measured one."}, "notes": ["The gap is that of one small arrangement, whose outermost levels may lie on a few atoms, so it can differ in a larger cell.", "r²SCAN+U can choose the wrong magnetic order for an end member, or give one to a crystal that really has none.", "The distances are means over each shared site's 6 nearest atoms."], "structure": {"cell": {"a": 5.743, "b": 7.761, "c": 5.431}, "sites": [["Gd", "4c", 0.0689, 0.25, 0.4798], [{"Ti": 0.625, "Sc": 0.375}, "4a", 0, 0, 0], ["O", "4c", 0.4597, 0.25, 0.6178], ["O", "8d", 0.1931, 0.5585, 0.6934]], "relaxed_in": "r²SCAN+U", "starting_structure": "one between the relaxed GdTiO3 and GdScO3, both begun in the structure of GdTiO3, which is a calculated one from the Materials Project"}, "values": {"band_gap_eV": 2.28, "mixing_energy_meV_per_atom": 3.8, "interaction_parameter_eV_per_shared_site": 0.082, "formation_energy_eV_per_atom": -3.673, "net_spin_moment_μB_per_atom": 1.28, "mean_sizes_of_spin_moments_in_atomic_spheres_μB": {"Gd": 6.84, "Ti": 0.66}, "density_g_per_cm3": 6.91, "volume_Å3_per_atom": 12.1, "volume_above_vegards_law_percent": 0.0, "mean_nearest_neighbour_distances_Å": {"Ti–O": 2.06, "Sc–O": 2.09}}, "ground_state": {"method": "r²SCAN+U", "program": "dft", "energy_above_hull_meV_per_atom": 4}, "notes_on_the_results": {"notes": ["The cell's spins were started in the ferrimagnetic order that was found for GdTiO3, with its ions' orbitals filled as in the end members. Another cell, which was started in GdScO3's order, gave a mixing energy of 6.7 meV per atom, at x = 0.375. No other start was tried, so a lower state may exist, and a real alloy's spins may be disordered. The mixing energy is taken from each end member's own lowest state, which for GdScO3 is antiferromagnetic.", "Of its spins, 10 of the 10 on Ti ended against the net moment, and none had turned over.", "The structure is the supercell's average, in GdTiO3's symmetry, and the atoms lie up to 0.10 Å from its sites. A learned potential took the relaxation's first steps, and DFT finished it.", "The formation energy is relative to ferromagnetic hcp Gd, hcp Sc (ferromagnetic in r²SCAN, unlike the real metal; the moments lower that metal by about 40 meV per Sc atom), Ti's fitted energy and O₂'s fitted energy."]}, "run_times": {"this_property": ["r²SCAN+U single point, 27 runs (20 atoms, spin-polarised): from 12 s (24 k-points, light settings) to 42 s (180 k-points) on 4 vCPUs, summing to 11 min.", "r²SCAN+U single point, 18 runs (spin-polarised): from 9 s to 32 s (both of those: 20 atoms, 36 k-points, light settings) on 16 vCPUs, summing to 5.0 min.", "r²SCAN+U search for the lowest filling of the orbitals, 2 runs (20 atoms, 18 k-points, spin-polarised, light settings): 18 s to 3.8 min each on 4 vCPUs.", "r²SCAN+U relaxation, 2 runs (20 atoms, spin-polarised): 14 s (36 k-points, 6 steps) and 60 s (90 k-points, 8 steps) on 16 vCPUs.", "r²SCAN+U single point with band energies, 3 runs (20 atoms, 180 k-points, spin-polarised): from 13 s (bands at 10 k-points) to 26 s (bands at 73 k-points) on 16 vCPUs (AMD EPYC), summing to 56 s.", "The learned potential PET-OMat, first guess at the structure, which DFT may not use (20 atoms): 9 s on 4 vCPUs (AMD EPYC).", "r²SCAN single point, 11 runs (20 atoms, spin-polarised): from 20 s (36 k-points) to 31 s (36 k-points, light settings) on 4 vCPUs, summing to 4.8 min.", "r²SCAN single point, 12 runs (spin-polarised): from 14 s (40 atoms, 24 k-points, light settings) to 38 s (20 atoms, 150 k-points) on 16 vCPUs (Intel Xeon), summing to 4.7 min.", "r²SCAN relaxation (20 atoms, 36 k-points, spin-polarised, 6 steps): 20 s on 16 vCPUs (Intel Xeon).", "r²SCAN single point with band energies, 2 runs (20 atoms, 150 k-points, spin-polarised): 31 s (bands at 4 k-points) and 35 s (bands at 70 k-points) on 16 vCPUs (Intel Xeon).", "The learned potential PET-OMat, relaxations of the shaken end members, with the choice of their supercell (80 atoms): 32 s on 4 vCPUs (AMD EPYC).", "icet and the learned potential PET-OMat, search for a special quasirandom structure, and its relaxation to start DFT from (80 atoms): 35 s on 4 vCPUs (AMD EPYC).", "r²SCAN+U relaxation, 2 runs (80 atoms, 12 k-points, spin-polarised, 6 steps): 5.7 to 7.1 min each on 16 vCPUs (Intel Xeon).", "r²SCAN+U single point, 2 runs (80 atoms, 48 k-points, spin-polarised): 5.5 to 12 min each on 16 vCPUs.", "r²SCAN+U single point with band energies, 2 runs (80 atoms, 48 k-points, spin-polarised): 7.2 min (bands at 22 k-points) and 16 min (bands at 36 k-points) on 16 vCPUs.", "HSE06 single point with band energies (80 atoms, 8 k-points, bands at 1 k-point, spin-polarised): 3.1 min on 32 vCPUs (AMD EPYC).", "Together these used 21 vCPU-hours.", "Its runs, timed or not, include those on its pure end members."]}}